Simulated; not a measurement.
{"series": "Core levels of the metal carbonyls, as free molecules", "what_changes": "the metal", "about": "These values are gathered from the members' own records, and the series may have further members that aren't given here. A pair of members is compared in the methods that have both. The methods disagree on it if two put it in opposite orders, each by more than any stated margin, and it's otherwise too close to tell if one is within that margin. Signs are counted likewise. A percentage is null where the mean size is within the margin. Agreement between methods doesn't show that they're right.", "quantities": [{"quantity": "C 1s binding energy from the vacuum level, in eV", "methods_and_checks": ["Plane-wave PAW DFT in VASP 6.6.1, as the difference of total energies with and without a core hole, corrected on a surface for the hole's periodic images. Each functional takes the same structure, which r²SCAN+rVV10 in our DFT code relaxed, mostly from a learned potential's proposal. Each element's binding energies are tied to one measured line, so the functionals' agreement on their size shows little, and it's their changes between members that test them. The runs have a frozen core, and on our test molecules r²SCAN's 2p shifts of Al, Si, P and S were on average 6 to 7% larger than all-electron PySCF's, by up to 0.6 eV, and some metals' were off by as large a share or more. A small shift whose initial- and final-state parts nearly cancel can be off by a larger one. A member with unlike atoms of an element gives the sort that its note names. Unless the quantity names an element, that atom can be of another element from one member to the next, as the one that binds comes first. Outside metals each face has its own zero, its vacuum level, so a change of binding energy between faces includes that of their potentials, and spectra wouldn't show it as it stands. Members can differ in their site and coverage, and their own records have the known errors."], "members": [{"member": "Cr(CO)6", "note": "1s of C bonded to O and Cr", "r²SCAN": 293.56, "HSE06": 293.93, "RPBE": 293.22, "PBEsol": 293.56}, {"member": "Fe(CO)5", "note": "1s of C bonded to O and Fe; the mean of 3 at 293.77 and 2 at 294.26 in r²SCAN", "r²SCAN": 293.97, "HSE06": 294.28, "RPBE": 293.63, "PBEsol": 293.97}, {"member": "Ni(CO)4", "note": "1s of C bonded to O and Ni; its sort is unchecked against measurements", "r²SCAN": 294.02, "HSE06": 294.38, "RPBE": 293.67, "PBEsol": 294.01}, {"member": "Mo(CO)6", "note": "1s of C bonded to O and Mo; its sort is unchecked against measurements", "r²SCAN": 293.4, "HSE06": 293.77, "RPBE": 293.06, "PBEsol": 293.4}], "agreement": {"margin": 0.1, "all methods": {"on_each_member's_sign": {"agree": 4, "disagree": 0}, "on_each_pair's_order": {"agree": 5, "disagree": 0, "too_close_to_tell": 1}}, "HSE06 against r²SCAN": {"on_each_member's_sign": {"agree": 4, "disagree": 0}, "on_each_pair's_order": {"agree": 5, "disagree": 0, "too_close_to_tell": 1}, "mean_difference": 0.352, "mean_absolute_difference_as_percent_of_the_mean_size": 0.1, "mean_absolute_difference_in_changes_between_members_as_percent_of_their_mean_size": 8.4}, "RPBE against r²SCAN": {"on_each_member's_sign": {"agree": 4, "disagree": 0}, "on_each_pair's_order": {"agree": 5, "disagree": 0, "too_close_to_tell": 1}, "mean_difference": -0.342, "mean_absolute_difference_as_percent_of_the_mean_size": 0.1, "mean_absolute_difference_in_changes_between_members_as_percent_of_their_mean_size": 1.3}, "PBEsol against r²SCAN": {"on_each_member's_sign": {"agree": 4, "disagree": 0}, "on_each_pair's_order": {"agree": 5, "disagree": 0, "too_close_to_tell": 1}, "mean_difference": -0.0025, "mean_absolute_difference_as_percent_of_the_mean_size": 0.0, "mean_absolute_difference_in_changes_between_members_as_percent_of_their_mean_size": 1.3}}}, {"quantity": "O 1s binding energy from the vacuum level, in eV", "methods_and_checks": ["Plane-wave PAW DFT in VASP 6.6.1, as the difference of total energies with and without a core hole, corrected on a surface for the hole's periodic images. Each functional takes the same structure, which r²SCAN+rVV10 in our DFT code relaxed, mostly from a learned potential's proposal. Each element's binding energies are tied to one measured line, so the functionals' agreement on their size shows little, and it's their changes between members that test them. The runs have a frozen core, and on our test molecules r²SCAN's 2p shifts of Al, Si, P and S were on average 6 to 7% larger than all-electron PySCF's, by up to 0.6 eV, and some metals' were off by as large a share or more. A small shift whose initial- and final-state parts nearly cancel can be off by a larger one. A member with unlike atoms of an element gives the sort that its note names. Unless the quantity names an element, that atom can be of another element from one member to the next, as the one that binds comes first. Outside metals each face has its own zero, its vacuum level, so a change of binding energy between faces includes that of their potentials, and spectra wouldn't show it as it stands. Members can differ in their site and coverage, and their own records have the known errors."], "members": [{"member": "Cr(CO)6", "note": "1s of O bonded to C", "r²SCAN": 539.91, "HSE06": 539.91, "RPBE": 539.68, "PBEsol": 539.9}, {"member": "Fe(CO)5", "note": "1s of O bonded to C; the mean of 3 at 539.90 and 2 at 540.36 in r²SCAN", "r²SCAN": 540.09, "HSE06": 540.06, "RPBE": 539.86, "PBEsol": 540.09}, {"member": "Ni(CO)4", "note": "1s of O bonded to C; its sort is unchecked against measurements", "r²SCAN": 540.29, "HSE06": 540.3, "RPBE": 540.08, "PBEsol": 540.31}, {"member": "Mo(CO)6", "note": "1s of O bonded to C; its sort is unchecked against measurements", "r²SCAN": 539.79, "HSE06": 539.79, "RPBE": 539.57, "PBEsol": 539.79}], "agreement": {"margin": 0.1, "all methods": {"on_each_member's_sign": {"agree": 4, "disagree": 0}, "on_each_pair's_order": {"agree": 6, "disagree": 0}}, "HSE06 against r²SCAN": {"on_each_member's_sign": {"agree": 4, "disagree": 0}, "on_each_pair's_order": {"agree": 6, "disagree": 0}, "mean_difference": -0.005, "mean_absolute_difference_as_percent_of_the_mean_size": 0.0, "mean_absolute_difference_in_changes_between_members_as_percent_of_their_mean_size": 7.1}, "RPBE against r²SCAN": {"on_each_member's_sign": {"agree": 4, "disagree": 0}, "on_each_pair's_order": {"agree": 6, "disagree": 0}, "mean_difference": -0.222, "mean_absolute_difference_as_percent_of_the_mean_size": 0.0, "mean_absolute_difference_in_changes_between_members_as_percent_of_their_mean_size": 4.2}, "PBEsol against r²SCAN": {"on_each_member's_sign": {"agree": 4, "disagree": 0}, "on_each_pair's_order": {"agree": 6, "disagree": 0}, "mean_difference": 0.0025, "mean_absolute_difference_as_percent_of_the_mean_size": 0.0, "mean_absolute_difference_in_changes_between_members_as_percent_of_their_mean_size": 5.4}}}]}